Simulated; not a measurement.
{"formula": "ZrSeS", "space_group": "P3m1", "property": "relaxed structure and ground state", "method": {"name": "B3LYP", "program": "dft", "in_general": "The crystal is relaxed with density functional theory in a plane-wave PAW code, using B3LYP, a hybrid functional that was fitted to molecules, with a fifth of exact exchange, with spin. DFT starts from a learned potential's guess (PET-MAD or PET-OMat) where that lies near the starting structure, and from the starting structure too where the guess goes far. A few collinear magnetic orders are tried wherever a moment survives, and the relaxation keeps the starting symmetry unless such an order lowers it. All this is at 0 K, for perfectly ordered crystals, without zero-point energy, spin–orbit coupling, a Hubbard U or long-range dispersion forces. Here r²SCAN relaxes each crystal first and searches its magnetic orders. B3LYP then relaxes it again on a coarser k-mesh, and its energy is corrected to the usual mesh by the change that r²SCAN shows between the two. In HSE06, where we tested it, that leaves an error of about 2 meV per atom in an insulator, and up to 20 in a metal. Where both functionals give a crystal no moments and a gap of over 0.15 eV, and r²SCAN shows that the coarser mesh displaces its structure, that is corrected in the same way.", "caveats": ["Real crystals have S and Se mixed at random. This is an ordered model, with S on one side of each layer and Se on the other."]}, "caution": "Some of these results are doubtful; see the notes after them.", "values": {"volume_Å3_per_atom": 42.66, "density_g_per_cm3": 2.62, "formation_energy_eV_per_atom": -1.712, "band_gap_eV": 2.02, "least_direct_gap_eV": 2.44, "magnetic_order": "none"}, "structure": {"cell": {"a": 3.8, "c": 10.232}, "sites": [["Zr", "1a", 0, 0, 0], ["Se", "1b", "1/3", "2/3", 0.1578], ["S", "1c", "2/3", "1/3", 0.8656]], "relaxed_in": "B3LYP", "starting_structure": "a calculated one from the Materials Project", "before_relaxation": {"space_group": "P3m1", "cell": {"a": 3.75, "c": 6.235}, "sites": [["Zr", "1a", 0, 0, 0], ["Se", "1b", "1/3", "2/3", 0.2591], ["S", "1c", "2/3", "1/3", 0.7784]]}}, "notes_on_the_results": {"notes": ["Relaxed ZrSeS: space group P3m1, 3 atoms in the primitive cell, 42.66 Å³ per atom, 2.62 g/cm³", "Neighbours: Zr has 3 S at 2.59 Å and 3 Se at 2.72 Å [ZrS₃Se₃ octahedron]. Se has 3 Zr at 2.72 Å. S has 3 Zr at 2.59 Å. The shortest Zr–Zr distance is 3.80 Å.", "The strongest bonds, judged by their lengths, form layers, and the shortest contact between those is Se–S at 7.57 Å.", "Formation energy: −1.712 eV per atom, from hcp Zr (space group P6_3/mmc), trigonal Se (space group P3_121) and orthorhombic S₈ (space group Fddd).", "Magnetism: no moments.", "r²SCAN had relaxed the crystal to 25.45 Å³ per atom.", "Band gap (B3LYP): 2.02 eV, indirect, from A to L. The least direct gap is 2.44 eV, at A. On this structure r²SCAN's gap is 1.21 eV, from Γ to L, and its least direct gap is 1.61 eV."], "on_the_method": {"caveats": ["Its layers, chains or molecules are all but unbound in this functional, so its volume probably depends on where the relaxation stopped."]}}, "run_times": {"this_calculation": ["r²SCAN single point, 5 runs (3 atoms): from 3 s (50 k-points) to 6 s (400 k-points) on 4 vCPUs (AMD EPYC), summing to 24 s.", "r²SCAN relaxation, 4 runs (3 atoms): from 4 s (50 k-points, 7 steps) to 27 s (400 k-points, 18 steps) on 4 vCPUs (AMD EPYC), summing to 48 s.", "B3LYP relaxation, 2 runs (3 atoms): 14 s (50 k-points, 2 steps) and 63 s (75 k-points, 23 steps) on 16 vCPUs (Intel Xeon).", "B3LYP single point (3 atoms, 50 k-points): 7 s on 16 vCPUs (AMD EPYC).", "r²SCAN single point with band energies, 3 runs (3 atoms, 72 k-points): from 4 s (bands at 27 k-points) to 6 s (bands at 76 k-points) on 4 vCPUs (AMD EPYC), summing to 15 s.", "B3LYP single point with band energies (3 atoms, 144 k-points, bands at 2 k-points): 23 s on 16 vCPUs (AMD EPYC).", "Together these used 34 vCPU-minutes."]}}